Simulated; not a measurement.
{"formula": "Ag3MnF6", "space_group": "P2_1/c", "property": "band gap and magnetic moments under pressure", "method": {"name": "r²SCAN+U (U = 1.7 eV on Mn), from cells of slightly less and more volume with the shape and atoms relaxed, at 0 K", "program": "dft", "known_error": "In our tests of r²SCAN on nine mostly stiff crystals without moments, the gap's dE/d ln V was on average 1.0 eV from the measured one and its dE/dP 7 meV per GPa, though a soft crystal's error per GPa can be many times that, and those tests say nothing of a magnet's slopes."}, "notes": ["The remaining notes are on the crystal's structure and ground state.", "In our tests on five chlorides and bromides, the gap in r²SCAN with a U was up to 1.5 eV too narrow. We have tested no fluoride, whose gap may be several eV too narrow.", "r²SCAN+U can choose the wrong magnetic order, or give one to a crystal that really has none."], "caution": "Some of these results are doubtful; see the notes after them.", "values": {"gap_slope_with_pressure_meV_per_GPa": null, "gap_slope_with_log_volume_eV": null, "least_direct_gap_slope_with_log_volume_eV": null, "log_moment_slope_with_log_volume": 0.02, "hydrostatic_bulk_modulus_GPa": 53.8}, "structure": {"cell": {"a": 5.83, "b": 6.022, "c": 9.174, "beta": 120.79}, "sites": [["Ag", "2a", 0, 0, 0], ["Ag", "4e", 0.1971, 0.0793, 0.7411], ["Mn", "2d", 0.5, 0, 0.5], ["F", "4e", 0.1453, 0.1705, 0.4401], ["F", "4e", 0.3093, 0.7342, 0.4412], ["F", "4e", 0.4145, 0.0421, 0.2748]], "relaxed_in": "r²SCAN+U (U = 1.7 eV on Mn)", "starting_structure": "a calculated one from the Alexandria database"}, "ground_state": {"method": "r²SCAN+U", "program": "dft", "energy_above_hull_meV_per_atom": 8, "band_gap_eV": 1.14, "magnetic_order": "ferromagnetic", "kind_of_order_is_decided_in_this_method": false}, "notes_on_the_results": {"notes": ["With 2% less and more volume (steps of 0.02 in ln V), and the shape and atoms relaxed, in the same magnetic order, the pressure changes by +1.16 and −0.99 GPa, which is a bulk modulus of 53.8 GPa. Each 1% of volume changes a by 0.46%, b by −0.21% and c by 1.00%, and the angles too.", "The r²SCAN+U gap changes by −5 meV when squeezed and by +21 meV when stretched. Those make no single slope. The squeezed side alone gives a dE/d ln V of 0.24 eV and the stretched side 1.03, and neither counts as a result.", "The least direct gap changes by −6 meV when squeezed and by +20 meV when stretched. Those make no single slope. The squeezed side alone gives a dE/d ln V of 0.29 eV and the stretched side 1.02, and neither counts as a result.", "The integral of the spin density's size, which is 0.42 μB per atom, changes by −0.06% when squeezed and by +0.03% when stretched, so d ln m/d ln V is 0.02. The net moment doesn't change.", "The remaining notes are on the crystal's structure and ground state.", "The magnetic order is undecided, since the lowest states are too close to rank with confidence.", "The gap depends on the order: in r²SCAN+U and on the same k-points, another state, with opposed spins and no net moment, has a gap that is 0.23 eV wider."]}, "run_times": {"this_property": ["r²SCAN+U relaxation in a fixed cell, 9 runs (20 atoms, 150 k-points, spin-polarised): from 43 s (4 steps) to 2.1 min (6 steps) on 16 vCPUs (Intel Xeon), summing to 11 min.", "r²SCAN+U single point with band energies, 3 runs (20 atoms, 150 k-points, spin-polarised): from 29 s to 59 s (both of those: bands at 61 k-points) on 16 vCPUs (Intel Xeon), summing to 2.4 min.", "Together these used 3.5 vCPU-hours."]}}